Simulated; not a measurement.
{"formula": "Ti2Pt2InBi", "space_group": "I-42d", "property": "lattice thermal conductivity", "of": {"temperature_K": 300}, "method": {"name": "the phonons' Boltzmann equation with three-phonon, four-phonon and isotope scattering, and wave-like tunnelling between branches, on forces from r²SCAN", "program": "The DFT code, phono3py 4.13 and FourPhonon 1.3, with our own scripts for the force constants", "known_error": "In our test of r²SCAN near 300 K on 44 crystals that are bonded in three dimensions, it lay typically 13% above single crystals' measured values and 50% above polycrystals', and one in ten was off by a factor of 2."}, "notes": ["The crystal is taken as perfectly ordered, and any mixing of its elements on one kind of site, as in a solid solution, would usually lower the conductivity, and greatly if their masses differ widely.", "The conductivity is a mean over directions, for the perfect lattice as it is at 0 K, whether or not that survives to this temperature.", "The force constants were fitted to the forces in 118 randomly displaced supercells, with Born charges found by perturbation theory with r²SCAN.", "The strongest bonds set the cubic forces' share, which says little of a loosely held atom.", "The carriers' medians are weighted by the heat that each mode carries, and that of the free path needn't be the product of the other two. These medians follow whichever modes still carry the heat, so more scattering can raise them.", "Branches are counted from the lowest at each wavevector.", "The phonons' mesh has 810 wavevectors, and a listed mode's share of the heat is that of all its equivalent wavevectors together. The modes nearest Γ also stand for the longer waves that the mesh misses, so their shares, and those of the lowest frequencies, depend on the mesh.", "Tunnelling between branches is in the conductivity, and is left out of the shares of the heat and of the medians.", "Wavevectors q are in the reciprocal axes of the conventional cell.", "The vibrations are calculated without spin–orbit coupling, which can shift them with such heavy atoms.", "The remaining notes are on the crystal's structure and ground state.", "In an intermetallic compound, boride, carbide or silicide of a transition metal, the gap in r²SCAN can be too wide as well as too narrow."], "values": {"conductivity_W_per_m_K": 8.5, "conductivity_by_axis_W_per_m_K": {"a": 8.7, "b": 8.7, "c": 8.1}, "isotopically_pure_conductivity_W_per_m_K": 8.5, "conductivity_in_100_nm_grains_W_per_m_K": 3.9, "conductivity_by_axis_within_one_100_nm_grain_W_per_m_K": {"a": 4.0, "b": 4.0, "c": 3.6}, "frequency_below_which_heat_is_carried_in_100_nm_grains_cm-1": {"50%": 54, "90%": 108}, "percent_of_heat_by_the_lowest_three_branches_in_100_nm_grains": 63, "lattice_thermal_diffusivity_mm2_per_s": 4.4, "isochoric_heat_capacity_MJ_per_m3_K": 1.92, "heat_carriers": {"median_free_path_nm": 130, "median_speed_km_per_s": 2.0, "median_lifetime_ps": 45, "percent_of_heat_capacity_that_carries_half_the_heat": 0.66}, "frequency_below_which_heat_is_carried_cm-1": {"50%": 38, "90%": 90}, "percent_of_heat_by_frequency_cm-1": {"0 to 20": 14, "20 to 40": 38, "40 to 60": 27, "60 to 80": 8, "80 to 100": 8, "100 to 120": 3, "over 120": 4}, "percent_of_heat_by_branch": {"1": 25, "2": 24, "3": 31, "4": 2, "5": 1, "6": 1, "7 to 36": 16}, "modes_that_carry_the_most_heat": [{"branch": 3, "at": "q = (1/9, 0, 0)", "equivalent_wavevectors": 4, "frequency_cm-1": 25, "speed_km_per_s": 4.1, "lifetime_ps": 230, "percent_of_heat": 7.5}, {"branch": 3, "at": "q = (1/9, 0, 1/5)", "equivalent_wavevectors": 8, "frequency_cm-1": 34, "speed_km_per_s": 4.1, "lifetime_ps": 88, "percent_of_heat": 4.5}, {"branch": 3, "at": "q = (0, 0, 1/5)", "equivalent_wavevectors": 2, "frequency_cm-1": 22, "speed_km_per_s": 4.1, "lifetime_ps": 250, "percent_of_heat": 3.5}, {"branch": 2, "at": "q = (1/9, 0, 1/5)", "equivalent_wavevectors": 8, "frequency_cm-1": 18, "speed_km_per_s": 2.2, "lifetime_ps": 160, "percent_of_heat": 2.4}, {"branch": 3, "at": "q = (1/9, 1/9, 0)", "equivalent_wavevectors": 4, "frequency_cm-1": 36, "speed_km_per_s": 4.1, "lifetime_ps": 84, "percent_of_heat": 2.2}, {"branch": 2, "at": "q = (1/9, 0, 0)", "equivalent_wavevectors": 4, "frequency_cm-1": 13, "speed_km_per_s": 2.2, "lifetime_ps": 240, "percent_of_heat": 2.1}, {"branch": 3, "at": "q = (2/9, 1/9, 1/5)", "equivalent_wavevectors": 16, "frequency_cm-1": 58, "speed_km_per_s": 3.4, "lifetime_ps": 37, "percent_of_heat": 2.1}, {"branch": 1, "at": "q = (1/9, 0, 1/5)", "equivalent_wavevectors": 8, "frequency_cm-1": 16, "speed_km_per_s": 2.0, "lifetime_ps": 170, "percent_of_heat": 2.0}], "heat_capacity_weighted_anharmonic_linewidth_percent_of_frequency": 0.64, "cubic_forces_at_classical_thermal_displacements_percent_of_harmonic": 16, "four_phonon_percent_of_heat_carrying_phonons_scattering": 6, "tunnelling_percent_of_conductivity": 2}, "structure": {"cell": {"a": 6.258, "c": 12.563}, "sites": [["Ti", "8c", 0, 0, 0.2436], ["Pt", "8d", 0.2442, 0.25, 0.125], ["In", "4a", 0, 0, 0], ["Bi", "4b", 0, 0, 0.5]], "relaxed_in": "r²SCAN", "starting_structure": "a calculated one from the Open Quantum Materials Database"}, "ground_state": {"method": "r²SCAN", "program": "dft", "energy_above_hull_meV_per_atom": 0, "magnetic_order": "none"}, "notes_on_the_results": {"notes": ["The conductivity would be 6% higher without four-phonon scattering, and 1% lower in the relaxation-time approximation.", "Our own correction for the longest sound waves, which phono3py's mesh samples poorly, gives 14% of the conductivity.", "The grains' walls are taken to scatter every phonon. The conductivity in grains includes 0.15 W/(m K) of tunnelling, which was calculated again with the walls' scattering added to the modes' widths. The values by axis within one grain include tunnelling.", "By the fitted force constants, the lowest optical mode at Γ is 68 cm⁻¹, moving the atoms mostly perpendicular to c, with 49% of its kinetic energy on Pt and 42% on Bi; and the lowest mode of the waves that double the cell, at the zone-boundary point q = (0, 0, 1), is 49 cm⁻¹, moving the atoms mostly perpendicular to c, with 50% of its kinetic energy on Pt, 30% on Bi and 14% on In. A mode can be low because its atoms are heavy, so these shares needn't show which atom is held most loosely.", "A separate calculation of its harmonic spectrum, by frozen waves, found no imaginary mode at its own wavevectors."]}, "run_times": {"this_property": ["Drawing of randomly displaced supercells: 1 s on 4 vCPUs (Intel Xeon).", "r²SCAN single point, 112 runs: from 11 s (36 atoms, 12 k-points) to 78 s (60 atoms, 16 k-points) on 16 vCPUs, summing to 59 min.", "r²SCAN single point, 10 runs (36 atoms, 9 k-points): 37 to 63 s each on 4 vCPUs (Intel Xeon), summing to 8.2 min.", "r²SCAN DFPT permittivity and Born charges with their ground state (12 atoms, 5×5×5 k-mesh, further k-points of its own for the field's response): 22 s on 16 vCPUs (AMD EPYC).", "phono3py and FourPhonon, phonon Boltzmann transport with three-phonon scattering and randomly sampled four-phonon processes, after a fit of force constants to given forces (12 atoms, 810 three-phonon q-points): 3.3 min on 16 vCPUs (AMD EPYC).", "Together these used 17 vCPU-hours."]}}